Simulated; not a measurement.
{"formula": "As2Se2S", "space_group": "R-3m", "property": "electronic permittivity and Born charges", "method": {"name": "HSE06 perturbation theory, with the ions held, on the structure from r²SCAN+rVV10", "program": "dft", "known_error": "In our tests of HSE06 on 19 crystals without moments, the electronic permittivity was typically 2% from the measured one, and at worst 35% too low."}, "notes": ["The indices and the reflectance, at normal incidence, hold well below the gap and above the vibrations, and the polarisability is by Clausius and Mossotti's relation. A single permittivity is a mean over directions, and the single index and the reflectance follow from the mean electronic permittivity. The principal indices are listed lowest first, and the birefringence is their spread.", "Tensors have x along a and y in the plane of a and b, and a Born tensor is that of the atom at its site's listed position, with a row for each direction of the field.", "The structure's stability wasn't tested in HSE06."], "caution": "Some of these results are doubtful; see the notes after them.", "structure": {"cell": {"a": 3.718, "c": 27.74}, "sites": [["As", "6c", 0, 0, 0.3924], ["Se", "6c", 0, 0, 0.2212], ["S", "3a", 0, 0, 0]], "relaxed_in": "r²SCAN+rVV10", "starting_structure": "a calculated one from the Alexandria database"}, "values": {"electronic_permittivity": 21.6, "refractive_index": 4.65, "principal_refractive_indices": [3.407, 5.162, 5.162], "birefringence": 1.755, "reflectance_below_the_gap": 0.417, "electronic_polarisability_Å3_per_formula_unit": 23.1, "electronic_permittivity_tensor": [[26.6, 0, 0], [0, 26.6, 0], [0, 0, 11.6]], "born_charges_e": [{"site": "As", "mean": 6.08, "tensor": [[8.05, 0, 0], [0, 8.05, 0], [0, 0, 2.14]]}, {"site": "Se", "mean": -3.39, "tensor": [[-4.73, 0, 0], [0, -4.73, 0], [0, 0, -0.71]]}, {"site": "S", "mean": -5.39, "tensor": [[-6.65, 0, 0], [0, -6.65, 0], [0, 0, -2.88]]}]}, "measured": ["Measured on As40S20Se40 (amorphous): refractive index 2.7 (at 1550 nm)."], "ground_state": {"method": "r²SCAN+rVV10", "program": "dft", "energy_above_hull_meV_per_atom": 46, "magnetic_order": "none"}, "notes_on_the_results": {"notes": ["Those differ slightly, which adds to the error of any difference between the runs, and can by itself fail a check.", "The field's first k-mesh was too coarse, so HSE06's response is from a finer one.", "Where the gap without exact exchange is narrow or closed, as it is here, HSE06's electronic permittivity can be far off.", "The remaining notes are on the crystal's structure and ground state.", "Another structure of this formula, one from our own calculations in space group P1, lies 44 meV per atom below the crystal.", "At its size, the gap in r²SCAN+rVV10 is typically 20 to 40% too narrow, by our tests, and can be under half the real one."]}, "run_times": {"this_property": ["HSE06 single point (5 atoms, 100 k-points): 6 s on 16 vCPUs (AMD EPYC).", "HSE06 DFPT permittivity and Born charges with their ground state (5 atoms, 100 k-points): 5.4 min on 16 vCPUs (AMD EPYC).", "r²SCAN DFPT permittivity and Born charges with their ground state (5 atoms, 100 k-points): 59 s on 4 vCPUs (AMD EPYC).", "r²SCAN DFPT permittivity and Born charges with their ground state (5 atoms, 432 k-points, further k-points of its own for the field's response): 43 s on 16 vCPUs (AMD EPYC).", "HSE06 DFPT permittivity and Born charges with their ground state (5 atoms, 432 k-points, further k-points of its own for the field's response): 3.2 min on 32 vCPUs (AMD EPYC).", "Together these used 3.4 vCPU-hours."]}}